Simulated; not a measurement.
{"formula": "Zr5TiGa3", "space_group": "P6_3/mcm", "property": "relaxed structure and formation energy", "method": {"name": "r²SCAN", "program": "dft", "known_error": "On alloys and other crystals with few anions or none in our tests, it missed measured formation enthalpies by 0.05 eV per atom and volumes by 1.5% on average. Its competing phases and elements may have used any of our builds. Put on one zero, their energies agreed within 0.13 meV per atom in nine of ten, but about one magnetic run in fifty ended in another state."}, "notes": ["A learned potential took the relaxation's first steps, and DFT finished it. No distortion of lower symmetry was looked for, except any that an order of spins or orbitals brings, so the crystal may be unstable against one.", "The hull is built from a list of measured and predicted phases of these elements, in the same method. Most of those were relaxed by a learned potential and then loosely by DFT, which in a few left the potential's cell as it was.", "In our tests the cohesive energies of 22 transition metals missed by 0.4 eV per atom on average, and a compound carries its elements' errors in proportion.", "The states at the Fermi level are averaged over about 0.1 eV.", "A label such as Zr1 counts that element's sites, in the structure's order.", "The formation energy is relative to ω-Zr (lower in r²SCAN than its usual form), ω-Ti (lower in r²SCAN than its usual form) and α-Ga.", "Our list of phases has no other structure of this formula, so none was compared.", "r²SCAN can give a metal moments that are too large, or that the real one lacks, and can choose the wrong order."], "values": {"formation_energy_eV_per_atom": -0.484, "energy_above_hull_meV_per_atom": 47, "cohesive_energy_eV_per_atom": 5.11, "band_gap_eV": 0.0, "states_at_fermi_level_per_eV_per_atom": 0.73, "unenhanced_sommerfeld_coefficient_mJ_per_K2_per_mol_of_atoms": 1.72, "density_g_per_cm3": 6.75, "volume_Å3_per_atom": 19.5, "magnetic_order": "antiferromagnetic", "kind_of_order_is_decided_in_this_method": true, "net_moment_μB_per_formula_unit": 0.0, "dimensions_of_bonding": 3, "is_polar": false, "nearest_neighbours_Å": {"Zr–Ga": 2.77, "Ti–Ti": 2.9, "Zr–Zr": 2.9}, "neighbours": {"Zr1": "8 Zr (2 at 2.90 and 6 at 3.19 Å) and 6 Ga at 3.11 Å", "Zr2": "5 Ga (2 at 2.77, 1 at 2.82 and 2 at 2.91 Å), 2 Ti at 3.05 Å and 4 Zr at 3.19 Å", "Ti": "2 Ti at 2.90 Å, 6 Zr at 3.05 Å and 6 Ga at 3.20 Å", "Ga": "9 Zr at 2.77 to 3.11 Å and 2 Ti at 3.20 Å"}, "shortest_distances_of_other_pairs_Å": {"Ga–Ga": 3.93}, "lowest_mixture_of_other_formulas": [{"formula": "Zr2Ga", "space_group": "I4/mcm", "share_of_atoms": 0.667, "formation_energy_eV_per_atom": -0.53, "structure_is_from": "the Materials Project"}, {"formula": "ZrTiGa", "space_group": "P4/nmm", "share_of_atoms": 0.333, "formation_energy_eV_per_atom": -0.535, "structure_is_from": "Alexandria"}], "energy_above_that_mixture_meV_per_atom": 47}, "structure": {"cell": {"a": 8.353, "c": 5.809}, "sites": [["Zr", "4d", "1/3", "2/3", 0], ["Zr", "6g", 0.3206, 0, 0.25], ["Ti", "2b", 0, 0, 0], ["Ga", "6g", 0.6584, 0, 0.25]], "relaxed_in": "r²SCAN", "before_relaxation": {"source": "a calculated one from the Alexandria database", "space_group": "P6_3/mcm", "cell": {"a": 8.387, "c": 5.798}, "sites": [["Zr", "4d", "1/3", "2/3", 0], ["Zr", "6g", 0.3236, 0, 0.25], ["Ti", "2b", 0, 0, 0], ["Ga", "6g", 0.6617, 0, 0.25]]}}, "run_times": {"relaxation_and_ground_state": ["The learned potential PET-MAD, first guess at the structure, which DFT may not use (18 atoms): 26 s on 4 vCPUs (Intel Xeon).", "r²SCAN single point, 2 runs (18 atoms): 22 s (175 k-points, light settings) and 44 s (36 k-points, spin-polarised) on 4 vCPUs (Intel Xeon).", "r²SCAN single point, 11 runs (spin-polarised): from 11 s (18 atoms, 252 k-points, light settings) to 3.1 min (36 atoms, 144 k-points, light settings) on 16 vCPUs (Intel Xeon), summing to 11 min.", "r²SCAN relaxation, 3 runs (spin-polarised): from 70 s (18 atoms, 175 k-points, 6 steps) to 4.4 min (36 atoms, 72 k-points, 7 steps) on 16 vCPUs (Intel Xeon), summing to 8.0 min.", "r²SCAN single point with band energies (36 atoms, 162 k-points, bands at 90 k-points, spin-polarised): 4.1 min on 16 vCPUs (Intel Xeon).", "Together these used 6.2 vCPU-hours."]}}